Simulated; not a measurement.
{"formula": "BiCuOS", "space_group": "P4/nmm", "property": "Seebeck coefficient against doping and temperature", "of": {"carriers": "holes"}, "method": {"name": "Boltzmann equation at a constant relaxation time, on r²SCAN's bands with spin–orbit coupling", "program": "The DFT code and BoltzTraP2 26.3.1", "known_error": "In our tests on 18 doped crystals with gaps under 1 eV in r²SCAN, it missed 76 measured coefficients by 24 μV/K in the median, and nine in ten by under 100. Our checks add no k-points between the lines that a note describes, so a value can occasionally be off by several times what they show, above all where many bands cross near an edge, as in a supercell."}, "notes": ["The undoped values hang on the gap, and the coefficient above all on the assumption that electrons and holes have the same relaxation time. At 300 K they hold only for a perfect crystal, since a real one's defects can outnumber so few carriers.", "Each mass is that of one parabolic band with as many holes and the same conductivity or Seebeck coefficient. Those are of the holes alone, and count the undoped crystal's own among them.", "The values without an axis are for grains of all orientations side by side.", "While one sign of carrier conducts, the coefficient depends on how the relaxation time changes with energy, and not on its length. The second set of values has scattering in proportion to the density of states, which in doped crystals missed measurements by more, nearly always falling short, and sometimes had the wrong sign.", "Doping only moves the Fermi level in the static crystal's bands, which is crude at 10²¹ per cm³. Phonon drag and polarons are left out, and whether the crystal can be so doped or so heated isn't calculated.", "The remaining notes are on the crystal's structure and ground state.", "The ground state's two gaps alone don't show whether spin–orbit coupling has inverted the bands.", "r²SCAN puts Cu's and Ag's filled d levels too high, so such a compound's gap is typically 0.6 to 1.1 eV too narrow, and can close.", "With spin–orbit coupling a gap in r²SCAN is usually too narrow, unless the bands are inverted, so it needn't be nearer the real one than the gap without."], "caution": "Some of these results are doubtful; see the notes after them.", "values": {"net_doping_per_cm3": [1e+18, 1e+19, 1e+20, 1e+21], "seebeck_coefficient_microvolt_per_K": {"300 K": [652, 456, 265, 113], "600 K": [-124, 337, 357, 173], "900 K": [-145, -89, 296, 212]}, "seebeck_coefficient_with_scattering_by_density_of_states_microvolt_per_K": {"300 K": [490, 378, 187, 42], "600 K": [-290, -332, 188, 132], "900 K": [-183, -200, -217, 143]}, "seebeck_coefficient_by_axis_microvolt_per_K": {"a": {"300 K": [653, 457, 266, 114], "600 K": [-102, 361, 360, 176], "900 K": [-140, -79, 306, 214]}, "c": {"300 K": [642, 449, 258, 102], "600 K": [-215, 171, 334, 149], "900 K": [-168, -143, 203, 179]}}, "conductivity_over_relaxation_time_1e18_per_ohm_m_s": {"300 K": [0.027, 0.27, 2.6, 19], "600 K": [0.22, 0.23, 1.7, 15], "900 K": [1.3, 1.2, 1.6, 13]}, "conductivity_over_relaxation_time_by_axis_1e18_per_ohm_m_s": {"a": {"300 K": [0.036, 0.36, 3.5, 25], "600 K": [0.26, 0.31, 2.3, 20], "900 K": [1.7, 1.5, 2.2, 18]}, "c": {"300 K": [0.009, 0.089, 0.84, 5.9], "600 K": [0.12, 0.088, 0.51, 4.2], "900 K": [0.61, 0.52, 0.49, 3.2]}}, "undoped_seebeck_coefficient_microvolt_per_K": {"300 K": -300, "600 K": -176, "900 K": -150}, "undoped_seebeck_coefficient_with_scattering_by_density_of_states_microvolt_per_K": {"300 K": -593, "600 K": -276, "900 K": -182}, "undoped_seebeck_coefficient_by_axis_microvolt_per_K": {"a": {"300 K": -246, "600 K": -162, "900 K": -146}, "c": {"300 K": -482, "600 K": -236, "900 K": -170}}, "undoped_conductivity_over_relaxation_time_1e18_per_ohm_m_s": {"300 K": 0.0024, "600 K": 0.24, "900 K": 1.4}, "undoped_conductivity_over_relaxation_time_by_axis_1e18_per_ohm_m_s": {"a": {"300 K": 0.0028, "600 K": 0.29, "900 K": 1.7}, "c": {"300 K": 0.0017, "600 K": 0.14, "900 K": 0.62}}, "undoped_carriers_of_each_sign_per_cm3": {"300 K": 1.9e+16, "600 K": 2.5e+18, "900 K": 1.7e+19}, "fermi_level_below_the_valence_band_top_eV": {"300 K": [-0.13, -0.07, -0.01, 0.07], "600 K": [-0.28, -0.21, -0.1, 0.04], "900 K": [-0.34, -0.32, -0.2, -0.01]}, "conductivity_mass_in_electron_masses": {"300 K": [1.0, 1.0, 1.1, 1.5], "600 K": [1.6, 1.6, 1.6, 1.9], "900 K": [2.0, 2.0, 2.0, 2.2]}, "seebeck_mass_in_electron_masses": {"300 K": [3.5, 3.5, 3.6, 4.2], "600 K": [3.8, 3.8, 3.8, 3.8], "900 K": [3.6, 3.6, 3.6, 3.6]}, "highest_power_factor_over_relaxation_time_1e10_W_per_m_K2_s": {"300 K": 26, "600 K": 45, "900 K": 57}, "doping_at_that_power_factor_per_cm3": {"300 K": 6e+20, "600 K": 1e+21, "900 K": 1e+21}, "seebeck_coefficient_at_that_power_factor_microvolt_per_K": {"300 K": 145, "600 K": 176, "900 K": 212}, "gap_of_these_bands_eV": 0.37}, "structure": {"origin_choice": 2, "cell": {"a": 3.858, "c": 8.624}, "sites": [["Bi", "2c", 0.25, 0.25, 0.3525], ["Cu", "2a", 0.75, 0.25, 0], ["O", "2b", 0.75, 0.25, 0.5], ["S", "2c", 0.25, 0.25, 0.8353]], "relaxed_in": "r²SCAN", "starting_structure": "a calculated one, made by putting other elements into a structure from the Materials Project or the Crystallography Open Database and relaxing it with the learned potential PET-OMat"}, "ground_state": {"method": "r²SCAN", "program": "dft", "energy_above_hull_meV_per_atom": 0, "magnetic_order": "none"}, "notes_on_the_results": {"notes": ["The undoped crystal's own electrons and holes change the coefficient by 10 μV/K or more up to 10¹⁹ per cm³ at 600 K and up to 10²⁰ at 900 K, and the second set's often at heavier doping and lower temperature too. Those values, of which some even have their sign reversed, hang on the gap, and on giving electrons and holes the same relaxation time. r²SCAN usually makes a gap too narrow. HSE06 gives these bands a gap of 0.97 eV.", "The bands have a gap of 0.37 eV, against a gap of 0.76 eV without spin–orbit coupling.", "Within 0.3 eV of their top, the valence bands have maxima at a point near k = (0.17, 0.17, 0) (4 valleys), at Z (one valley, 0.07 eV lower) and at Z (one valley, 0.12 eV lower). Here k is in the reciprocal axes of the conventional cell. Valleys with a barrier of under 15 meV between them count as one. Where two bands cross, the interpolation can make the crossing look like a valley.", "The sums count the calculated bands' states within 1.2 eV of the band edges, with BoltzTraP2's limit on the Fermi function's argument (fd._FD_XMAX) set to 60. For the second set, our script finds the mean squared velocity at each energy in bins of 0.005 meV, on up to eight randomly shifted k-meshes.", "BoltzTraP2 interpolated the bands from 629 k-points that symmetry leaves distinct, and misses further points near the edges by about 1 meV. The crystal's lattice planes lie up to 8.6 Å apart, so each k-point near a band edge was put on a line of 12 across the zone, at right angles to those planes. As a check, the sums were repeated with lines of half as many, and with a Fourier series that is smoother from one line to the next, each time with other random shifts. That changes the given tables of Seebeck coefficients and conductivities by 1% or less, with a coefficient's size taken as at least 86 μV/K and at most 500.", "The highest power factor is sought among the dopings of 10¹⁷ to 10²¹ per cm³ that give the coefficient the carriers' own sign, and leave the Fermi level within 0.5 eV of the gap. At 900 K it is still rising at one of those limits."]}, "run_times": {"this_property": ["r²SCAN+SOC single point with band energies, 3 runs (8 atoms, 144 k-points): from 14 s (bands at 40 k-points) to 24 s (bands at 102 k-points) on 16 vCPUs (Intel Xeon), summing to 57 s.", "r²SCAN+SOC single point with band energies, 2 runs (8 atoms, 144 k-points): 54 s (bands at 189 k-points) and 3.8 min (bands at 188 k-points) on 4 vCPUs (Intel Xeon).", "BoltzTraP2, band interpolation and Boltzmann transport, 3 runs (8 atoms, 6 bands): from 12 s (629 irreducible k-points) to 15 s (465 irreducible k-points) on 4 vCPUs (AMD EPYC), summing to 42 s.", "BoltzTraP2, band interpolation and search for valleys (8 atoms, 6 bands, 258 irreducible k-points): 3 s on 4 vCPUs (AMD EPYC).", "Together these used 37 vCPU-minutes."]}}